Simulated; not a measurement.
{"formula": "Ba3Bi2TeO9", "space_group": "P-3c1", "property": "thermal expansion", "method": {"name": "the quasi-harmonic approximation to first order (Grüneisen's relation), by finite displacements in r²SCAN", "program": "The DFT code for the forces and stresses, with our own scripts for the phonons and their sums", "known_error": "In our test of r²SCAN on 31 insulators without moments, mostly simple and all bonded in three dimensions, which left out unsettled results, the mean coefficient near 300 K was typically 9% from the measured one, and nine in ten were within 20%."}, "notes": ["Wavevectors q are in the reciprocal axes of the conventional cell.", "The vibrations are calculated without spin–orbit coupling, which can shift them with such heavy atoms.", "The remaining notes are on the crystal's structure and ground state.", "With spin–orbit coupling a gap in r²SCAN is usually too narrow, so it needn't be nearer the real one than the gap without."], "caution": "Some of these results are doubtful; see the notes after them.", "structure": {"cell": {"a": 6.212, "c": 14.819}, "sites": [["Ba", "2a", 0, 0, 0.25], ["Ba", "4d", "1/3", "2/3", 0.081], ["Bi", "4d", "1/3", "2/3", 0.3324], ["Te", "2b", 0, 0, 0], ["O", "6f", 0.4459, 0, 0.25], ["O", "12g", 0.0759, 0.2857, 0.9248]], "relaxed_in": "r²SCAN", "starting_structure": "a measured one from the Crystallography Open Database"}, "values": {"mean_linear_expansion_at_300_K_1e-6_per_K": null}, "ground_state": {"method": "r²SCAN", "program": "dft", "energy_above_hull_meV_per_atom": 0, "magnetic_order": "none"}, "notes_on_the_results": {"notes": ["The expansion isn't settled, since its modes vary too much over the zone: a set of wavevectors and a finer one give mean linear coefficients of 11.4 and 12.3 × 10⁻⁶/K, and differ by up to 11.5 along an axis. The numbers that follow may be far off, and aren't counted as results. The phonons are frozen waves at 2 special wavevectors, in supercells of up to 60 atoms, with the crystal pulled and pushed by up to 0.8%. As a check, a set that samples the zone more coarsely (one special wavevector, in a supercell of 60 atoms) gives a mean coefficient of 11.4 × 10⁻⁶/K and a mean Grüneisen parameter of 1.60, both at 300 K. Along an axis the two sets' coefficients differ by up to 11.5 × 10⁻⁶/K. Both sets were chosen from the lattice alone, since none of the learned potentials could guide the choice.", "At 300 K the mean linear coefficient is 12.3 × 10⁻⁶/K: −6.0 across c and 49.0 along c. The mean coefficient is 9.1 at 100 K and 11.3 at 200 K. By 400 K its length along an axis has changed by over 1.7%, beyond which this first-order theory isn't trusted. At face value, and if the crystal stays solid, it gives 12.8 at 400 K, 13.1 at 500 K, 13.4 at 700 K, 13.5 at 1000 K, 13.6 at 1300 K and an average of 13.2 from 300 to 1000 K, which isn't counted as a result. The modes and the stiffness are kept as at 0 K, so above 300 K a real crystal's coefficient usually rises further than these do.", "At 300 K the coefficient is the mean Grüneisen parameter, 1.73, times the heat capacity, 2.14 J/(K cm³), over three times the bulk modulus, 100.1 GPa by Reuss's bound, all at the volume that zero-point motion gives at 0 K. The first two multiply to the thermal pressure coefficient, by which the pressure rises at fixed volume: 3.71 MPa/K. The full quasi-harmonic approximation, which lets the crystal soften as it swells, gives 21.6 × 10⁻⁶/K, which differs by over 15%, and so isn't counted as a result. In our test on alkali halides it was 30 to 60% above measurement in PBEsol, and 10 to 25% in r²SCAN, while the first-order value was within 10% in both. Here the full approximation takes each frequency as a straight line in the strain. In our test on seven cubic crystals, a fifth to a third of its rise over the first-order value came from that simplification.", "The lowest third of the modes, at 72 cm⁻¹ on average and with 48% of their kinetic energy on Ba, have a Grüneisen parameter of 2.66, and add 7.3 × 10⁻⁶/K to the mean coefficient. For the middle third (195 cm⁻¹, 65% on O) those are 1.31 and 3.4, and for the highest (481 cm⁻¹, 91% on O) 0.94 and 1.7. In the coarser set of wavevectors the parameters differ from these by up to 0.36, and the frequencies by up to 1%. Modes with a negative Grüneisen parameter cancel 3% of what the rest adds. In the coarser set that share is 6%.", "If the cell were held, the thermal pressure would grow by 1.83 across c and 5.50 along c, in MPa/K. The compliances that turn that into strain, at the volume of 0 K, are S₁₁ + S₁₂ = 5.30, S₁₃ = −2.85 and S₃₃ = 10.8 per TPa.", "Zero-point motion changes the static crystal's volume by +0.54%, and warming to 300 K by a further +0.83%, which makes 16.73 Å³ per atom. That takes the bulk modulus from the static crystal's 103.0 GPa to 95.0. The heat capacity at 300 K is 21.3 J/(K·mol of atoms) at constant volume, and 21.8 at constant pressure.", "The calculated modes' frequencies follow, in cm⁻¹ at the volume of 0 K, with each one's Grüneisen parameter under an even pressure in brackets. At A, which stands for 25.0% of the zone: 4 × 17 (1.02), 4 × 38 (9.86), 2 × 45 (3.12), 4 × 58 (4.43), 2 × 73 (2.32), 2 × 76 (5.03), 2 × 93 (2.97), 4 × 106 (2.48), 4 × 116 (1.86), 4 × 122 (1.21), 4 × 130 (3.03), 2 × 140 (1.15), 4 × 150 (1.23), 2 × 164 (1.68), 2 × 170 (1.24), 2 × 200 (1.14), 4 × 233 (0.62), 2 × 262 (0.85), 4 × 267 (0.73), 2 × 303 (1.09), 4 × 360 (0.55), 2 × 371 (0.38), 4 × 379 (0.60), 2 × 401 (0.38), 4 × 406 (1.50), 4 × 530 (1.48), 4 × 573 (1.41), 2 × 616 (0.74), 2 × 654 (1.12), 2 × 662 (1.06). At L, which stands for 75.0% of the zone: 2 × 39 (−2.40), 2 × 42 (1.03), 2 × 52 (4.94), 2 × 55 (3.35), 2 × 61 (3.31), 2 × 64 (2.68), 2 × 68 (2.93), 2 × 73 (2.36), 2 × 75 (2.98), 2 × 80 (1.58), 2 × 83 (1.76), 2 × 93 (1.84), 2 × 96 (2.64), 2 × 100 (3.67), 2 × 111 (2.05), 2 × 114 (2.08), 2 × 123 (2.18), 2 × 131 (1.85), 2 × 136 (1.87), 2 × 140 (1.53), 2 × 149 (2.07), 2 × 174 (1.75), 2 × 202 (0.82), 2 × 221 (0.75), 2 × 227 (1.14), 2 × 232 (0.91), 2 × 250 (0.65), 2 × 252 (0.55), 2 × 282 (0.94), 2 × 289 (0.65), 2 × 355 (0.34), 2 × 363 (0.52), 2 × 376 (0.66), 2 × 385 (0.58), 2 × 398 (0.90), 2 × 404 (0.68), 2 × 413 (1.14), 2 × 432 (1.21), 2 × 486 (1.15), 2 × 535 (1.45), 2 × 563 (1.47), 2 × 576 (1.41), 2 × 636 (1.03), 2 × 650 (1.07), 2 × 658 (1.04).", "In DFT the crystal has no imaginary mode at the wavevectors that were calculated for these numbers, at the volume that it has at rest. But in the learned potentials PET-OMAD, PET-MAD and PET-OMat, which relax the structure in place of DFT, the crystal has imaginary modes of 39i, 40i and 37i cm⁻¹ at rest or under a slight strain. None of the distortions that DFT tried, which a separate search in learned potentials chose and which were frozen in with nothing relaxed, lowers its energy by as much as 0.3 meV per atom. If it has a very soft mode after all, so few wavevectors miss what that adds. Left out are defects, melting and other changes of phase, and any anharmonicity beyond the modes' shift with strain.", "Its harmonic spectrum, by frozen waves, leaves it unsettled whether any mode is imaginary. The lowest came out at 6i cm⁻¹ at q = (0, 0, 1/6).", "The remaining notes are on the crystal's structure and ground state.", "Without spin–orbit coupling, a wide gap in r²SCAN of an oxide of Bi is typically within about 10% of the measured edge of absorption."]}, "run_times": {"this_property": ["The learned potential PET-OMAD, relaxation, and quasi-harmonic phonons in supercells (30-atom unit cell): 7.2 min on 4 vCPUs (AMD EPYC).", "The learned potential PET-MAD, relaxation, and quasi-harmonic phonons in supercells (30-atom unit cell): 10 min on 4 vCPUs (AMD EPYC).", "The learned potential PET-OMat, relaxation, and quasi-harmonic phonons in supercells (30-atom unit cell): 6.7 min on 4 vCPUs (AMD EPYC).", "The learned potential PET-MAD, search for soft phonons and shears in small supercells, with nothing relaxed (30-atom unit cell, 4 irreducible q-points): 76 s on 4 vCPUs (AMD EPYC).", "The learned potential PET-OMat, search for soft phonons and shears in small supercells, with nothing relaxed (30-atom unit cell, 4 irreducible q-points): 64 s on 4 vCPUs (AMD EPYC).", "r²SCAN single point, 229 runs: from 10 s (60 atoms, 12 k-points) to 2.1 min (60 atoms, 25 k-points) on 16 vCPUs, summing to 4.7 h.", "r²SCAN single point, 24 runs: from 11 s (60 atoms, 16 k-points) to 36 s (60 atoms, 12 k-points) on 4 vCPUs, summing to 9.0 min.", "Together these used 78 vCPU-hours."]}}